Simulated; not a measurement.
{"material": "HfGe on O-terminated diamond(111)", "family": "contacts to diamond", "design": {"semiconductor": "diamond", "face": "(111)", "contact": "HfGe", "termination": "O"}, "name": "HfGe on O-terminated diamond(111)", "semiconductor": "diamond", "semiconductor_face": "(111)", "contact": "HfGe", "contact_structure": "FeB type", "contact_space_group": "Pnma", "spin": "none, so any magnetic order is left out", "terminating_element": "O", "segregated_element": null, "method": "Periodic cells of alternating semiconductor and contact, each with two interfaces and its own orientation of the contact, which takes the strain. The learned potential PET-MAD chose each cell's endings and arrangement. Our DFT code then relaxed all but the semiconductor's middle in r²SCAN (PAW, 480 eV). A barrier joins r²SCAN's Fermi level to the bulk's HSE06 band edges through the electrostatic potential in that middle, with spin–orbit coupling in the valence edge. It and the interface energy are means of the cell's two interfaces. The interface energy is against the bulk semiconductor and the strained contact, whose strain energy is the learned potential's, at the chemical potentials given, which are in the middle of any range that is left free, and against the pure element for any added atoms. That with no reservoir has each cell at the potentials that favour it least, of those that the two crystals allow. A relaxation has settled once its forces are under 0.12 eV/Å and the next step promises under 0.03 eV, or once they are under 0.35 eV/Å and two steps have gained under 0.03 eV.", "check_against_measurements": {"summary": "This method failed its comparison with measurements on such contacts. Against published hole barriers of 38 contacts on bare or terminated diamond, it was 0.62 eV off (root mean square), and 0.31 eV too high on average. The difference between two contacts or terminations was 0.66 eV off, which ties with the 0.67 eV of predicting none. Compounds and interface energies are unchecked. That comparison came before terminated faces were made to keep their order, and a rerun of most of those cases was no better. The calculated gap is 5.30 eV, against a measured 5.47 (as quoted by Baumann and Nemanich, Journal of Applied Physics 83, 2072, 1998). So these values are this method's, and aren't known to be a real contact's.", "properties": {}}, "notes": ["with one cell, the barrier is that of the arrangement found, and another search could give a different one", "the interface energy includes the added atoms' binding, against their own gas or crystal, so it can be negative", "every interface is clean and at 0 K; the search lets the outer 3 to 4 Å of each crystal mix, which for a reactive metal can take up most or all of the contact, as that may be only 11 Å thick", "the search is short and can miss the lowest arrangement, and the barriers have no image lowering or band bending", "the k-mesh is shifted to leave out the zone's centre, so states at a band's very edge aren't sampled; a negative barrier means that the Fermi level lies in the band, and its size is rough", "VASP supplied the band edges' small steps from the k-mesh to the true extrema, and the spin–orbit shift", "each face has one terminating atom for each of its outer atoms, and the search favoured arrangements that keep that layer on it under the contact"], "electron_barrier_eV": 3.6, "hole_barrier_eV": 1.7, "hse06_band_gap_eV": 5.3, "interface_energy_J_per_m2": -5.3, "interface_energy_with_no_reservoir_J_per_m2": -4.96, "values_are": "means over the cells", "cells_without_a_result": 0, "barrier_standard_error_eV": 0.52, "barrier_standard_error_is": "from the 0.52 eV by which such a contact's cells usually scatter", "chemical_potentials_against_the_elements_eV": {"C": 0.0, "Hf": -0.69, "Ge": -0.69}, "cells": [{"contact_face": "(001)", "contact_strains_percent": [-3.4, -6.1], "area_angstrom2": 49.4, "formula": "C180Ge19Hf22O18", "electron_barrier_eV": 3.6, "hole_barrier_eV": 1.7, "interface_energy_J_per_m2": -5.3, "k_mesh": [4, 4, 1], "largest_force_eV_per_angstrom": 0.227, "relaxation_settled": true, "thickest_mixed_layer_angstrom": 0.0, "contact_atoms": 41, "contact_atoms_over_3.6_angstrom_from_the_semiconductors": 33, "structure_from_the_learned_potential": {"lattice_angstrom": [[7.553, 0.0, 0.0], [-3.777, 6.541, 0.0], [3.196, -2.622, 38.612]], "species": ["Ge", "Hf", "Ge", "Hf", "Ge", "Ge", "Ge", "Hf", "Hf", "Hf", "Hf", "O", "O", "O", "O", "O", "O", "O", "O", "O", "C", "C", "C", "C", "C", "C", "C", "C", "C", "C", "C", "C", "C", "C", "C", "C", "C", "C", "C", "C", "C", "C", "C", "C", "C", "C", "C", "C", "C", "C", "C", "C", "C", "C", "C", "C", "C", "C", "C", "C", "C", "C", "C", "C", "C", "C", "C", "C", "C", "C", "C", "C", "C", "C", "C", "C", "C", "C", "C", "C", "C", "C", "C", "C", "C", "C", "C", "C", "C", "C", "C", "C", "C", "C", "C", "C", "C", "C", "C", "C", "C", "C", "C", "C", "C", "C", "C", "C", "C", "C", "C", "C", "C", "C", "C", "C", "C", "C", "C", "C", "C", "C", "C", "C", "C", "C", "C", "C", "C", "C", "C", "C", "C", "C", "C", "C", "C", "C", "C", "C", "C", "C", "C", "C", "C", "C", "C", "C", "C", "C", "C", "C", "C", "C", "C", "C", "C", "C", "C", "C", "C", "C", "C", "C", "C", "C", "C", "C", "C", "C", "C", "C", "C", "C", "C", "C", "C", "C", "C", "C", "C", "C", "C", "C", "C", "C", "C", "C", "C", "C", "C", "C", "C", "C", "C", "C", "C", "C", "C", "C", "O", "O", "O", "O", "O", "O", "O", "O", "O", "Hf", "Hf", "Hf", "Hf", "Ge", "Ge", "Ge", "Ge", "Hf", "Hf", "Hf", "Hf", "Ge", "Ge", "Ge", "Ge", "Hf", "Hf", "Hf", "Hf", "Ge", "Ge", "Ge", "Ge", "Hf", "Hf", "Hf", "Hf", "Ge", "Ge"], "cartesian_positions_angstrom": [[2.348, 2.249, -14.327], [4.372, 0.316, -14.375], [-1.279, 2.259, -14.132], [0.506, 0.376, -14.345], [-2.782, 4.905, -12.87], [0.584, 4.672, -12.813], [3.901, 2.286, -12.515], [-0.976, 6.429, -11.262], [1.427, 2.594, -11.252], [-1.515, 3.338, -11.177], [2.649, 5.888, -11.113], [1.29, 0.757, -10.033], [1.264, 5.079, -9.922], [-1.289, 5.005, -9.89], [6.277, 0.814, -9.896], [3.806, 0.706, -9.854], [-0.009, 2.91, -9.861], [3.799, 5.08, -9.846], [2.562, 2.957, -9.81], [4.932, 2.885, -9.757], [1.266, 0.739, -8.551], [1.264, 5.092, -8.502], [3.785, 0.727, -8.477], [6.291, 0.755, -8.486], [-1.263, 5.071, -8.474], [3.779, 5.09, -8.462], [-0.003, 2.913, -8.458], [5.009, 2.904, -8.406], [2.53, 2.923, -8.445], [-2.514, 5.824, -7.99], [0.003, 5.813, -7.973], [2.52, 1.455, -7.981], [0.007, 1.458, -7.99], [2.517, 5.826, -7.967], [1.262, 3.645, -7.952], [5.031, 1.45, -7.935], [-1.264, 3.632, -7.938], [3.77, 3.647, -7.906], [0.002, 5.812, -6.422], [-2.514, 5.828, -6.431], [2.516, 1.451, -6.429], [2.516, 5.821, -6.422], [0.01, 1.455, -6.436], [1.258, 3.642, -6.413], [5.035, 1.45, -6.408], [-1.256, 3.635, -6.408], [3.772, 3.641, -6.395], [0.0, 0.008, -5.913], [5.038, -0.001, -5.901], [-1.256, 6.543, -5.906], [1.263, 2.183, -5.909], [6.3, 2.178, -5.904], [-2.513, 4.367, -5.899], [3.775, 2.182, -5.895], [2.515, 4.368, -5.897], [0.001, 4.363, -5.896], [0.004, 0.002, -4.369], [5.034, 0.002, -4.365], [6.298, 2.179, -4.367], [1.261, 2.177, -4.367], [-1.256, 6.544, -4.366], [-2.515, 4.368, -4.364], [3.778, 2.178, -4.365], [2.518, 4.367, -4.365], [0.001, 4.366, -4.361], [5.037, 2.91, -3.854], [3.777, 5.09, -3.852], [6.296, 0.727, -3.85], [0.004, 2.91, -3.855], [-1.258, 5.092, -3.852], [1.261, 0.728, -3.853], [2.52, 2.909, -3.854], [1.262, 5.09, -3.854], [3.776, 0.729, -3.849], [5.036, 2.907, -2.313], [3.777, 5.088, -2.313], [6.294, 0.727, -2.313], [0.0, 2.907, -2.313], [-1.259, 5.088, -2.313], [1.259, 0.727, -2.313], [2.518, 2.907, -2.313], [1.259, 5.088, -2.313], [3.777, 0.727, -2.313], [-1.259, 3.634, -1.799], [-2.518, 5.814, -1.799], [0.0, 1.454, -1.799], [1.259, 3.634, -1.799], [0.0, 5.814, -1.799], [2.518, 1.454, -1.799], [3.777, 3.634, -1.799], [2.518, 5.814, -1.799], [5.036, 1.454, -1.799], [-1.259, 3.634, -0.257], [-2.518, 5.814, -0.257], [0.0, 1.454, -0.257], [1.259, 3.634, -0.257], [0.0, 5.814, -0.257], [2.518, 1.454, -0.257], [3.777, 3.634, -0.257], [2.518, 5.814, -0.257], [5.036, 1.454, -0.257], [0.0, 4.361, 0.257], [-1.259, 6.541, 0.257], [1.259, 2.18, 0.257], [2.518, 4.361, 0.257], [1.259, 6.541, 0.257], [3.777, 2.18, 0.257], [5.036, 4.361, 0.257], [0.0, 0.0, 0.257], [-1.259, 2.18, 0.257], [0.0, 4.361, 1.799], [-1.259, 6.541, 1.799], [1.259, 2.18, 1.799], [2.518, 4.361, 1.799], [1.259, 6.541, 1.799], [3.777, 2.18, 1.799], [5.036, 4.361, 1.799], [0.0, 0.0, 1.799], [-1.259, 2.18, 1.799], [1.259, 5.088, 2.313], [3.777, 0.727, 2.313], [2.518, 2.907, 2.313], [3.777, 5.088, 2.313], [6.294, 0.727, 2.313], [5.036, 2.907, 2.313], [-1.259, 5.088, 2.313], [1.259, 0.727, 2.313], [0.0, 2.907, 2.313], [1.26, 5.089, 3.853], [3.776, 0.724, 3.854], [2.515, 2.908, 3.854], [3.775, 5.087, 3.853], [6.294, 0.728, 3.853], [5.035, 2.905, 3.854], [-1.259, 5.089, 3.854], [1.26, 0.726, 3.853], [-0.002, 2.906, 3.853], [3.776, 3.633, 4.364], [5.034, 1.451, 4.367], [-2.521, 5.813, 4.367], [2.518, 5.815, 4.368], [-1.26, 3.634, 4.367], [2.518, 1.454, 4.367], [0.0, 5.812, 4.373], [0.002, 1.451, 4.37], [1.256, 3.634, 4.368], [3.774, 3.633, 5.898], [5.038, 1.454, 5.904], [2.517, 1.458, 5.905], [-2.518, 5.811, 5.903], [2.52, 5.815, 5.903], [-1.261, 3.635, 5.905], [-0.004, 5.813, 5.91], [-0.003, 1.453, 5.908], [1.261, 3.632, 5.906], [-1.266, 6.544, 6.415], [7.556, -0.002, 6.418], [1.262, 6.538, 6.414], [1.255, 2.179, 6.423], [-2.523, 4.358, 6.418], [2.52, 4.362, 6.418], [3.779, 2.185, 6.415], [0.001, 4.357, 6.42], [6.294, 2.183, 6.424], [-1.261, 6.537, 7.951], [1.26, 6.536, 7.951], [3.776, 2.185, 7.95], [7.554, 0.001, 7.958], [2.522, 4.362, 7.959], [5.034, 4.363, 7.957], [1.252, 2.179, 7.967], [-1.254, 2.18, 7.968], [-0.001, 4.363, 7.966], [3.778, 0.73, 8.44], [5.043, 2.912, 8.468], [1.254, 0.723, 8.475], [2.509, 2.911, 8.47], [6.297, 0.723, 8.477], [3.778, 5.093, 8.479], [-1.266, 5.082, 8.479], [1.266, 5.08, 8.476], [-0.001, 2.915, 8.492], [3.776, 0.73, 9.942], [5.034, 2.909, 10.008], [2.516, 2.909, 10.01], [1.255, 0.726, 10.023], [-1.267, 5.086, 10.025], [6.295, 0.724, 10.024], [1.266, 5.087, 10.022], [3.777, 5.088, 10.025], [0.0, 2.906, 10.061], [0.001, 5.834, 10.465], [5.02, 1.445, 10.483], [2.532, 1.446, 10.482], [3.776, 3.621, 10.523], [-2.515, 5.82, 10.552], [2.513, 5.818, 10.552], [1.262, 3.632, 10.569], [-1.263, 3.629, 10.57], [-0.002, 1.456, 10.573], [0.001, 5.899, 11.812], [2.582, 1.42, 11.841], [4.971, 1.422, 11.841], [3.777, 3.565, 11.909], [2.487, 5.828, 11.957], [-2.486, 5.832, 11.958], [-0.001, 1.462, 12.016], [1.267, 3.616, 12.03], [-1.266, 3.617, 12.031], [3.778, 5.019, 13.163], [-0.004, 4.755, 13.26], [1.602, 1.967, 13.314], [5.94, 1.973, 13.32], [3.767, 0.464, 14.957], [-0.011, 0.45, 15.083], [3.768, 3.001, 15.119], [-0.009, 3.204, 15.462], [1.903, 5.189, 15.987], [-1.92, 5.189, 15.987], [-0.007, 1.083, 17.651], [3.765, 1.076, 17.568], [5.632, 2.933, 17.552], [1.903, 2.935, 17.554], [-1.887, 6.095, 18.645], [1.869, 6.095, 18.635], [-0.011, 4.259, 18.896], [3.768, 4.281, 18.924], [5.655, 2.029, 20.216], [1.878, 2.045, 20.22], [0.0, 0.189, 20.423], [3.758, 0.179, 20.379], [-0.028, 3.45, 21.485], [3.781, 3.453, 21.481], [-1.897, 5.332, 21.706], [1.878, 5.312, 21.62], [0.016, 0.963, 23.089], [3.722, 1.017, 23.002], [5.666, 2.755, 23.138], [1.854, 2.843, 23.097]]}, "structure_relaxed_in_r2scan": {"lattice_angstrom": [[7.553, 0.0, 0.0], [-3.777, 6.541, 0.0], [3.173, -2.493, 38.732]], "species": ["Ge", "Hf", "Ge", "Hf", "Ge", "Ge", "Ge", "Hf", "Hf", "Hf", "Hf", "O", "O", "O", "O", "O", "O", "O", "O", "O", "C", "C", "C", "C", "C", "C", "C", "C", "C", "C", "C", "C", "C", "C", "C", "C", "C", "C", "C", "C", "C", "C", "C", "C", "C", "C", "C", "C", "C", "C", "C", "C", "C", "C", "C", "C", "C", "C", "C", "C", "C", "C", "C", "C", "C", "C", "C", "C", "C", "C", "C", "C", "C", "C", "C", "C", "C", "C", "C", "C", "C", "C", "C", "C", "C", "C", "C", "C", "C", "C", "C", "C", "C", "C", "C", "C", "C", "C", "C", "C", "C", "C", "C", "C", "C", "C", "C", "C", "C", "C", "C", "C", "C", "C", "C", "C", "C", "C", "C", "C", "C", "C", "C", "C", "C", "C", "C", "C", "C", "C", "C", "C", "C", "C", "C", "C", "C", "C", "C", "C", "C", "C", "C", "C", "C", "C", "C", "C", "C", "C", "C", "C", "C", "C", "C", "C", "C", "C", "C", "C", "C", "C", "C", "C", "C", "C", "C", "C", "C", "C", "C", "C", "C", "C", "C", "C", "C", "C", "C", "C", "C", "C", "C", "C", "C", "C", "C", "C", "C", "C", "C", "C", "C", "C", "C", "C", "C", "C", "C", "C", "O", "O", "O", "O", "O", "O", "O", "O", "O", "Hf", "Hf", "Hf", "Hf", "Ge", "Ge", "Ge", "Ge", "Hf", "Hf", "Hf", "Hf", "Ge", "Ge", "Ge", "Ge", "Hf", "Hf", "Hf", "Hf", "Ge", "Ge", "Ge", "Ge", "Hf", "Hf", "Hf", "Hf", "Ge", "Ge"], "cartesian_positions_angstrom": [[2.353, 2.213, -14.377], [4.36, 0.292, -14.382], [-1.292, 2.244, -14.124], [0.508, 0.364, -14.437], [-2.839, 4.882, -12.917], [0.573, 4.614, -12.904], [3.883, 2.25, -12.527], [-0.982, 6.434, -11.279], [1.411, 2.569, -11.243], [-1.55, 3.334, -11.215], [2.625, 5.87, -11.118], [1.296, 0.76, -10.015], [1.264, 5.079, -9.92], [-1.274, 5.001, -9.905], [6.286, 0.797, -9.897], [3.802, 0.704, -9.86], [-0.016, 2.909, -9.875], [3.802, 5.086, -9.855], [2.566, 2.96, -9.82], [4.938, 2.874, -9.768], [1.275, 0.737, -8.551], [1.267, 5.09, -8.511], [3.782, 0.718, -8.49], [6.29, 0.747, -8.497], [-1.265, 5.066, -8.493], [3.78, 5.087, -8.475], [-0.006, 2.904, -8.468], [5.012, 2.9, -8.42], [2.525, 2.919, -8.456], [-2.514, 5.82, -7.999], [0.001, 5.802, -7.984], [2.522, 1.454, -7.983], [0.008, 1.45, -7.995], [2.519, 5.822, -7.975], [1.255, 3.64, -7.966], [5.031, 1.448, -7.944], [-1.262, 3.63, -7.947], [3.771, 3.64, -7.922], [0.0, 5.809, -6.432], [-2.512, 5.821, -6.438], [2.516, 1.451, -6.433], [2.516, 5.819, -6.429], [0.006, 1.448, -6.436], [1.258, 3.638, -6.422], [5.035, 1.443, -6.415], [-1.258, 3.635, -6.413], [3.77, 3.641, -6.405], [0.003, -0.001, -5.919], [5.034, -0.005, -5.905], [-1.258, 6.542, -5.917], [1.259, 2.179, -5.916], [6.296, 2.177, -5.912], [-2.52, 4.365, -5.907], [3.775, 2.179, -5.908], [2.514, 4.367, -5.901], [0.001, 4.361, -5.906], [0.002, 0.001, -4.372], [5.034, -0.003, -4.364], [6.297, 2.179, -4.37], [1.259, 2.18, -4.371], [-1.259, 6.541, -4.371], [-2.516, 4.364, -4.367], [3.774, 2.179, -4.37], [2.514, 4.363, -4.364], [-0.001, 4.36, -4.367], [5.035, 2.907, -3.857], [3.776, 5.089, -3.855], [6.295, 0.727, -3.856], [0.0, 2.906, -3.854], [-1.258, 5.088, -3.853], [1.26, 0.728, -3.856], [2.517, 2.906, -3.854], [1.256, 5.086, -3.851], [3.775, 0.727, -3.854], [5.036, 2.907, -2.313], [3.777, 5.088, -2.313], [6.294, 0.727, -2.313], [0.0, 2.907, -2.313], [-1.259, 5.088, -2.313], [1.259, 0.727, -2.313], [2.518, 2.907, -2.313], [1.259, 5.088, -2.313], [3.777, 0.727, -2.313], [-1.259, 3.634, -1.799], [-2.518, 5.814, -1.799], [0.0, 1.454, -1.799], [1.259, 3.634, -1.799], [0.0, 5.814, -1.799], [2.518, 1.454, -1.799], [3.777, 3.634, -1.799], [2.518, 5.814, -1.799], [5.036, 1.454, -1.799], [-1.259, 3.634, -0.257], [-2.518, 5.814, -0.257], [0.0, 1.454, -0.257], [1.259, 3.634, -0.257], [0.0, 5.814, -0.257], [2.518, 1.454, -0.257], [3.777, 3.634, -0.257], [2.518, 5.814, -0.257], [5.036, 1.454, -0.257], [0.0, 4.361, 0.257], [-1.259, 6.541, 0.257], [1.259, 2.18, 0.257], [2.518, 4.361, 0.257], [1.259, 6.541, 0.257], [3.777, 2.18, 0.257], [5.036, 4.361, 0.257], [0.0, 0.0, 0.257], [-1.259, 2.18, 0.257], [0.0, 4.361, 1.799], [-1.259, 6.541, 1.799], [1.259, 2.18, 1.799], [2.518, 4.361, 1.799], [1.259, 6.541, 1.799], [3.777, 2.18, 1.799], [5.036, 4.361, 1.799], [0.0, 0.0, 1.799], [-1.259, 2.18, 1.799], [1.259, 5.088, 2.313], [3.777, 0.727, 2.313], [2.518, 2.907, 2.313], [3.777, 5.088, 2.313], [6.294, 0.727, 2.313], [5.036, 2.907, 2.313], [-1.259, 5.088, 2.313], [1.259, 0.727, 2.313], [0.0, 2.907, 2.313], [1.26, 5.087, 3.854], [3.777, 0.726, 3.856], [2.516, 2.908, 3.854], [3.776, 5.085, 3.852], [6.294, 0.727, 3.855], [5.035, 2.908, 3.855], [-1.259, 5.087, 3.854], [1.26, 0.728, 3.855], [0.001, 2.906, 3.855], [3.775, 3.634, 4.37], [5.036, 1.455, 4.37], [-2.519, 5.814, 4.364], [2.518, 5.814, 4.366], [-1.258, 3.633, 4.368], [2.518, 1.455, 4.37], [0.001, 5.812, 4.369], [-0.0, 1.453, 4.371], [1.257, 3.634, 4.372], [3.777, 3.636, 5.91], [5.038, 1.454, 5.912], [2.516, 1.451, 5.913], [-2.518, 5.814, 5.904], [2.518, 5.813, 5.906], [-1.258, 3.634, 5.911], [-0.0, 5.812, 5.912], [0.001, 1.452, 5.914], [1.256, 3.635, 5.915], [-1.263, 6.537, 6.425], [7.553, -0.003, 6.422], [1.262, 6.538, 6.422], [1.257, 2.182, 6.429], [-2.517, 4.363, 6.422], [2.518, 4.362, 6.424], [3.776, 2.184, 6.42], [-0.002, 4.359, 6.433], [6.297, 2.182, 6.429], [-1.262, 6.538, 7.963], [1.262, 6.538, 7.961], [3.777, 2.191, 7.957], [7.553, 0.001, 7.965], [2.524, 4.358, 7.965], [5.031, 4.359, 7.963], [1.253, 2.179, 7.975], [-1.254, 2.18, 7.975], [0.002, 4.36, 7.978], [3.777, 0.734, 8.445], [5.042, 2.913, 8.482], [1.252, 0.724, 8.487], [2.511, 2.911, 8.482], [6.301, 0.724, 8.485], [3.778, 5.09, 8.489], [-1.268, 5.079, 8.482], [1.27, 5.08, 8.481], [-0.0, 2.909, 8.502], [3.778, 0.73, 9.947], [5.039, 2.91, 10.028], [2.516, 2.911, 10.028], [1.255, 0.725, 10.033], [-1.261, 5.085, 10.028], [6.299, 0.726, 10.031], [1.264, 5.086, 10.026], [3.777, 5.084, 10.04], [0.0, 2.909, 10.069], [0.001, 5.836, 10.476], [5.024, 1.447, 10.493], [2.531, 1.447, 10.49], [3.777, 3.617, 10.556], [-2.512, 5.815, 10.561], [2.513, 5.817, 10.559], [1.26, 3.635, 10.58], [-1.26, 3.634, 10.581], [0.0, 1.457, 10.579], [0.002, 5.918, 11.819], [2.573, 1.416, 11.842], [4.98, 1.415, 11.846], [3.776, 3.567, 11.949], [2.488, 5.829, 11.954], [-2.486, 5.825, 11.957], [0.002, 1.456, 12.016], [1.262, 3.626, 12.032], [-1.263, 3.618, 12.033], [3.772, 5.05, 13.177], [-0.008, 4.766, 13.258], [1.598, 1.956, 13.323], [5.96, 1.947, 13.327], [3.767, 0.654, 14.9], [0.01, 0.477, 15.084], [3.775, 3.259, 15.556], [0.001, 3.272, 15.524], [1.817, 5.426, 16.03], [-1.839, 5.404, 16.025], [-0.015, 1.211, 17.63], [3.77, 1.186, 17.61], [5.639, 3.072, 17.519], [1.873, 3.075, 17.501], [-1.918, 6.215, 18.67], [1.872, 6.22, 18.67], [-0.017, 4.393, 18.916], [3.753, 4.389, 18.92], [5.614, 2.179, 20.21], [1.841, 2.197, 20.179], [-0.03, 0.327, 20.449], [3.725, 0.316, 20.419], [-0.065, 3.548, 21.527], [3.739, 3.555, 21.526], [-1.936, 5.435, 21.724], [1.839, 5.42, 21.641], [-0.006, 1.04, 23.106], [3.688, 1.094, 23.052], [5.641, 2.841, 23.254], [1.841, 2.936, 23.16]]}}], "notes_on_the_results": {"notes": ["the search could add or remove atoms at the chemical potentials given, as if from a reservoir, and the interface energy includes what that gained; had the two crystals been their only source, with pure elements left over, the same cells would give −4.96 J/m², or less if those elements reacted in turn"]}, "run_times": ["structure search with the learned potential PET-MAD (239 atoms): 1,233 s on 16 vCPUs (Intel Xeon).", "r²SCAN relaxation in our DFT code (239 atoms): 1,500 s on 16 vCPUs (Intel Xeon).", "r²SCAN single point in our DFT code (239 atoms): 2,165 s on 16 vCPUs (Intel Xeon)."]}